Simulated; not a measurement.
{"material": "amorphous Sb₃₇Ga₁₇Te₄₀Se₆", "nominal_atomic_percent": {"Ga": 17.0, "Sb": 37.0, "Se": 6.0, "Te": 40.0}, "how_its_cells_were_made": "A learned potential (a NEP) cooled 6 melts of about 100 atoms (starting temperature 1200 K) at 0.7 K/ps, under 0.3 GPa, and another, PET-MAD, annealed them. VASP, in r²SCAN+rVV10 without spin, then relaxed each glass's atoms and volume at 0 K. The melts were cooled under a load, which was chosen to bring six trial glasses near their measured densities. So fast a quench leaves more disorder than a real glass has, and the composition may really crystallise or unmix.", "cell": "Number 3 of 6. One cell's values scatter about the glass's.", "atoms_in_the_cell": {"Ga": 17, "Sb": 37, "Se": 6, "Te": 40}, "structure": {"method": "A learned potential's quench, last relaxed in r²SCAN+rVV10 by our DFT code.", "cubic_cell_side_angstrom": 14.866, "positions_angstrom": {"Ga": [[3.66, 5.87, 6.53], [13.59, 3.09, 9.05], [2.54, 6.1, 2.7], [0.15, 14.63, 10.87], [3.85, 8.83, 0.09], [2.96, 8.9, 8.49], [12.87, 1.45, 5.68], [2.32, 11.7, 6.96], [7.53, 13.73, 3.81], [6.24, 11.17, 13.22], [14.34, 10.89, 9.56], [6.68, 6.95, 12.96], [2.26, 2.26, 11.86], [9.76, 13.31, 13.08], [4.2, 12.99, 1.3], [13.63, 11.9, 13.13], [11.46, 0.41, 11.28]], "Sb": [[8.23, 3.63, 12.31], [3.21, 2.31, 4.33], [6.5, 0.12, 5.92], [0.47, 11.86, 0.31], [5.84, 10.94, 6.47], [9.83, 9.91, 5.94], [4.78, 6.44, 4.11], [11.52, 2.56, 14.67], [9.99, 14.22, 2.78], [14.67, 5.24, 12.47], [8.43, 2.67, 9.46], [9.44, 2.11, 3.44], [8.9, 8.71, 1.37], [9.98, 12.29, 8.39], [14.82, 8.56, 6.46], [0.11, 8.21, 12.76], [5.26, 4.1, 0.1], [9.75, 5.49, 4.09], [9.37, 5.83, 1.28], [12.67, 5.18, 4.42], [7.14, 4.35, 6.11], [7.6, 8.82, 7.43], [4.14, 1.66, 13.64], [0.99, 4.15, 3.76], [8.68, 1.89, 6.35], [11.03, 8.67, 9.99], [10.93, 10.84, 1.46], [0.6, 3.18, 0.99], [8.64, 2.64, 0.43], [6.39, 0.61, 12.23], [14.45, 9.05, 0.68], [2.68, 14.16, 14.33], [11.77, 5.49, 14.63], [8.51, 10.17, 9.77], [1.28, 2.93, 8.25], [13.84, 12.59, 4.03], [8.48, 8.09, 4.15]], "Se": [[5.28, 10.83, 0.58], [11.08, 2.64, 12.1], [0.47, 12.21, 11.35], [12.01, 11.09, 10.19], [12.12, 13.9, 13.22], [5.72, 4.76, 12.29]], "Te": [[3.48, 13.47, 5.43], [14.82, 1.42, 12.87], [5.94, 9.05, 11.62], [13.02, 0.33, 9.22], [13.3, 13.47, 1.47], [8.37, 14.64, 0.02], [11.83, 3.39, 7.09], [11.53, 8.0, 7.31], [12.69, 9.99, 3.55], [4.42, 3.32, 6.91], [0.5, 0.97, 6.09], [9.17, 14.14, 10.6], [2.87, 8.61, 12.54], [3.59, 11.3, 9.19], [0.33, 8.41, 9.31], [14.57, 11.83, 7.17], [2.62, 5.12, 0.14], [5.9, 7.12, 0.61], [4.53, 6.92, 8.77], [2.47, 12.21, 3.19], [2.13, 8.68, 2.09], [2.68, 9.27, 5.81], [1.77, 0.8, 1.82], [5.01, 13.06, 11.88], [0.98, 5.74, 6.62], [8.83, 10.99, 13.53], [12.88, 5.26, 10.32], [8.12, 5.3, 8.61], [5.77, 1.78, 9.7], [7.15, 11.14, 3.93], [5.68, 0.04, 2.31], [7.08, 13.05, 7.92], [5.45, 3.81, 3.24], [9.17, 6.27, 12.35], [2.37, 0.6, 9.71], [11.57, 13.96, 5.33], [12.03, 9.85, 13.84], [12.31, 2.56, 3.26], [13.57, 6.07, 1.82], [2.1, 4.68, 10.87]]}}, "density": {"method": "The volume that VASP's r²SCAN+rVV10 gave after the learned potential's quench.", "known_error": "It was about 4% under the measured density in 32 chalcogenide glasses and films.", "g_per_cm3": 5.69}, "thermal_conductivity": {"method": "Calculated by the harmonic theory of Allen and Feldman, in r²SCAN+rVV10 without spin, by our plane-wave PAW DFT code. That relaxed the cell's atoms again at its volume, to 0.003 eV/Å, and found its force constants by perturbation theory, at 420 eV and Γ. They were interpolated to 4×4×4 wavevectors. The long-ranged forces of the Born charges are left out in this cell, where the filled and empty levels at that k-point, which may be a defect's, lie within 0.5 eV, and the levels there are smeared by 0.05 eV. A mode's diffusivity sums its couplings to the others by the heat flux, and we gave that sum's delta function a Gaussian's standard deviation of 0.32 meV, which is four spacings of the lower half of the modes. The modes have Bose–Einstein statistics, and the structure is frozen at every temperature. Anharmonicity, the long free paths of sound waves, any electrons' heat and a film's interfaces are left out.", "known_error": "It usually reads low, and it failed its check on changes. For about 35 chalcogenide glasses and films at room temperature, it gave a median of about 0.75 of the measured value, and 0.6 to 1.15 for eight in ten. Most bulk selenides read about 0.7, as did Ge₂Sb₂Te₅, the best-measured film, while one laboratory's films and two Te-rich glasses mostly read high. It followed the changes among bulk Ge–Ga–Se glasses, but among like tellurides it did worse than assuming none. Other temperatures are unchecked, and many such glasses soften or crystallise below 600 K.", "at_300_k_w_per_m_k": 0.15, "along_x_y_and_z_at_300_k_w_per_m_k": [0.145, 0.146, 0.16], "by_temperature_w_per_m_k": {"100 K": 0.14, "150 K": 0.146, "200 K": 0.149, "250 K": 0.15, "300 K": 0.15, "400 K": 0.151, "500 K": 0.151, "600 K": 0.151}}, "run_times": ["r²SCAN+rVV10 relaxation, perturbation theory and Allen–Feldman sums in our DFT code (100 atoms): 3,849 s on 16 vCPUs (AMD EPYC)."]}